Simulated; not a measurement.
{"formula": "K2Na2P2S6", "space_group": "C2/m", "property": "spin–orbit splittings at the band edges", "method": {"name": "r²SCAN with spin–orbit coupling", "program": "dft", "known_error": "In our tests on 11 semiconductors with no atom heavier than tellurium, r²SCAN's split-off energies were typically 5% under the measured ones (in Carrier and Wei, arXiv:cond-mat/0403409), while its gaps are usually too narrow, and its spin splittings have had only one test against measurement (Sakano et al., arXiv:1205.3005)."}, "notes": ["The bands, and so the gap, were made self-consistent with spin–orbit coupling, with no atom moved.", "The crystal has an inversion, which with time reversal keeps every level twofold, so no band's spins are split.", "Coordinates of k are in the reciprocal axes of the conventional cell.", "The remaining notes are on the crystal's structure and ground state.", "The gap in r²SCAN+rVV10 is typically 20 to 30% too narrow, by our tests."], "values": {"r²SCAN_gap_without_the_coupling_eV": 3.43, "r²SCAN_gap_with_the_coupling_eV": 3.43, "valence_top_at": "near k = (0.25, 1, −0.17)", "conduction_bottom_at": "zone-boundary point k = (0, 0, 0.5)", "valence_spin_splitting_meV": 0, "valence_spin_splitting_coefficient_α_eV_Å": 0, "conduction_spin_splitting_meV": 0, "conduction_spin_splitting_coefficient_α_eV_Å": 0}, "structure": {"cell": {"a": 6.729, "b": 11.407, "c": 8.196, "beta": 107.08}, "sites": [["K", "4g", 0, 0.1866, 0], ["Na", "4h", 0, 0.3355, 0.5], ["P", "4i", 0.0536, 0, 0.6443], ["S", "4i", 0.2097, 0, 0.2817], ["S", "8j", 0.2247, 0.148, 0.7117]], "relaxed_in": "r²SCAN+rVV10", "starting_structure": "a calculated one, made by putting other elements into a structure from the Materials Project or the Crystallography Open Database and relaxing it with the learned potential PET-OMat"}, "ground_state": {"method": "r²SCAN+rVV10", "program": "dft", "energy_above_hull_meV_per_atom": 9, "magnetic_order": "none"}, "notes_on_the_results": {"notes": ["Without the coupling, neither edge is a threefold level that lies clear of the other bands, so no split-off energy is given."]}, "run_times": {"this_property": ["r²SCAN single point, 2 runs (12 atoms): 9 s (32 k-points) and 9 s (135 k-points) on 4 vCPUs.", "r²SCAN single point with band energies (12 atoms, 32 k-points, bands at 85 k-points): 9 s on 16 vCPUs (Intel Xeon).", "r²SCAN single point with band energies (12 atoms, 32 k-points, bands at 39 k-points): 15 s on 4 vCPUs (Intel Xeon).", "r²SCAN+SOC single point with band energies (12 atoms, 32 k-points, with a search for the band edges over many further k-points): 16 s on 16 vCPUs (Intel Xeon).", "Together these used 8.9 vCPU-minutes."]}}